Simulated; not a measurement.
{"material": "amorphous SiO₂/largely crystalline HfO₂ with an oxide layer of 50% La and 50% Na, at 10.9×10¹⁴ cations/cm²", "family": "thinner and thicker dipole layers between amorphous silica and largely crystalline hafnia", "design": {"dopant": "Na", "codopant": "La", "share": 50, "cations": 12}, "added_cations_1e14_per_cm2": {"La": 5.44, "Na": 5.44}, "method": "Learned potentials made this structure. NEP89 quenched the two films, and PET-MAD relaxed them, and then, with every mass set to 25 u, melted the middle of the stack at 5000 K, held it at 3200 K for 4.5 ps, cooled it to 1400 K in 9 ps and then to 100 K, and relaxed it. r²SCAN at 500 eV (PAW, Γ point, dipole correction) then relaxed it for up to 12 steps, towards 0.12 eV/Å. Atoms tagged 0 stayed where the potentials put them, and those tagged 2 moved as one body. The undoped stacks' and crystalline oxides' values were calculated beforehand in the DFT code, with the same PAW files. A threshold shift is the vacuum step of a blank, which is the same stack with a layer of HfO₂, less this stack's. The blank's layer has as many cations as this one. What HSE06 adds to the blank is taken from a blank with eight. No cell was tested for whether bonds still join the silica to the hafnia.", "check_against_measurements": "At this dose the method failed its check. With La, Al and Y, mean shifts from the blank were 0.37 V off, where predicting no shift gives 0.29, though the three came out in the measured order. From the stack with no layer, which wasn't the check's zero, they were 0.20 V off. The measured values were interpolated or scaled from other doses, and the other elements and quantities are unchecked at this one. Measured with La alone, in other stacks: −55 mV for each 10¹⁴/cm² (Suarez-Segovia et al., IEEE Electron Device Letters), and −0.35 V from a cap of unknown dose (Sato et al., VLSI Symposium 2008). No measured shift was compared for Na.", "limits": "There is no silicon channel, gate metal or fixed charge, and the layer was put at the interface by hand. The potentials have no explicit long-range electrostatics. PET-MAD's energies favour large dipoles more than r²SCAN's do, so it probably exaggerates differences between layers. The slab's free faces can set its gap. The melt's height is fixed by an assumed volume for each oxide, which the added thickness mostly repeats.", "note": "This is one small glass. Its step scatters from glass to glass by 0.6 to 1.2 V, depending on the layer, so only the mean of many is a prediction. A state's shares are as the DFT code divides it among the atoms, and another division would give other shares.", "zero_of_the_shifts": "The blank only adds HfO₂ to HfO₂, which should shift nothing, yet its vacuum step lies 0.41 ± 0.05 V from that of the stack with no layer, for an unknown cause. So the zero of these shifts is unsure by about that much, and those from the blank were mostly more negative than the measured ones.", "threshold_shift_of_all_cells_V": {"mean": -1.613, "standard_error": 0.081, "cells": 126, "mean_from_the_stack_with_no_layer": -1.198}, "r2SCAN": {"vacuum_step_hafnia_less_silica_eV": -1.073, "slab_gap_eV": 3.047, "highest_filled_state_shares": {"O": 0.94, "Si": 0.04, "Hf": 0.0, "La": 0.01, "Na": 0.01}, "lowest_empty_state_shares": {"O": 0.44, "Si": 0.0, "Hf": 0.54, "La": 0.01, "Na": 0.02}, "threshold_shift_V": 0.005, "largest_force_left_eV_per_angstrom": 0.099, "dopants": {"La": {"effective_coordination_number": 5.14, "oxygen_bond_angstrom": 2.406, "share_of_its_oxygens_on_Si": 0.59, "share_of_its_oxygens_on_Hf": 0.52}, "Na": {"effective_coordination_number": 4.29, "oxygen_bond_angstrom": 2.409, "share_of_its_oxygens_on_Si": 0.67, "share_of_its_oxygens_on_Hf": 0.47}}, "Si_O_Si_bridges": 37, "oxygens_on_one_Si": 22, "O_O_bonds": 0}, "structure_from_the_learned_potentials": {"cell_angstrom": [10.5, 10.5, 30.0], "elements": "O O Si O Si O Si O O O O Si O Si O O Si O O O O O O Si O O O O Si O O O Si Si Si O O Si O O Si O Si O O Si Si O O Si O Si Si O Si Si O O O O O O O O O O O Si O O Si Si Hf O O Hf O Hf Hf O O O O O O Hf O Hf O O O O O Hf Hf O Hf Hf O O Hf Hf O O Hf Hf Hf O O Hf O Hf O O O O O O Hf Hf O O O Hf O Hf O O O O O O O O O O O O Hf O O O Hf Hf O La La O La O Na O La O O Na O Na O Na La Na Na O O O La O", "tags": "111000110001001010101111110011110111101001001100010100001011100110110101222222112212222211212222122111211211212111222212121211211121111121121121111111111111111111111111", "positions_angstrom": [[7.778, 2.989, 10.24], [9.011, 9.122, 17.01], [3.57, 5.725, 11.668], [10.055, 2.446, 8.939], [4.059, 4.326, 5.989], [10.076, 6.903, 7.781], [3.594, 3.89, 14.02], [8.229, 9.452, 14.462], [9.13, 8.247, 5.902], [6.52, 6.773, 7.744], [8.006, 0.011, 5.834], [6.697, 9.616, 13.835], [5.602, 4.932, 5.923], [1.937, 6.441, 5.681], [1.214, 7.729, 9.694], [5.473, 0.71, 6.572], [6.377, 4.941, 15.043], [7.048, 4.171, 7.976], [6.748, 3.73, 16.089], [9.766, 10.467, 7.687], [8.977, 0.359, 10.106], [5.722, 8.193, 10.022], [4.947, 6.539, 11.939], [2.844, 1.55, 9.444], [5.155, 3.673, 9.578], [9.205, 6.854, 11.7], [3.003, 5.303, 5.143], [2.064, 6.485, 7.306], [3.531, 2.05, 17.372], [7.249, 5.019, 13.753], [2.626, 3.154, 9.548], [4.661, 4.856, 14.784], [3.913, 1.186, 6.416], [8.497, 6.116, 10.487], [6.723, 4.021, 9.56], [6.649, 8.492, 12.594], [3.977, 2.362, 14.297], [9.46, 9.825, 6.197], [7.034, 5.424, 10.348], [7.665, 1.368, 8.029], [1.809, 9.397, 5.939], [8.206, 7.496, 9.509], [6.841, 5.403, 6.921], [6.835, 9.361, 7.948], [10.454, 0.204, 15.351], [9.401, 3.229, 10.221], [6.793, 7.977, 8.803], [0.389, 10.054, 5.413], [3.007, 0.001, 5.706], [5.35, 8.074, 11.668], [3.948, 2.685, 5.697], [3.701, 4.268, 9.09], [1.074, 7.456, 8.142], [0.328, 6.162, 5.376], [9.141, 1.09, 8.703], [9.542, 6.713, 6.254], [6.332, 0.564, 13.289], [3.537, 4.511, 7.47], [4.034, 0.875, 10.242], [3.272, 9.323, 17.731], [9.566, 4.866, 10.143], [3.166, 1.264, 7.861], [1.465, 8.93, 7.502], [10.202, 2.597, 11.489], [3.439, 5.56, 10.021], [2.218, 7.992, 5.177], [1.745, 1.833, 12.789], [8.969, 10.196, 15.742], [8.254, 5.712, 6.141], [1.478, 0.934, 10.185], [6.946, 0.243, 7.078], [0.734, 1.279, 11.652], [9.869, 8.86, 24.419], [2.865, 2.362, 22.851], [8.114, 4.766, 24.846], [8.118, 0.952, 23.331], [9.863, 2.365, 22.848], [4.616, 0.952, 23.334], [3.856, 9.5, 15.834], [4.637, 1.063, 21.207], [2.866, 7.61, 22.834], [1.117, 10.004, 24.851], [3.974, 3.561, 17.381], [8.12, 10.009, 24.852], [9.867, 5.083, 23.032], [6.368, 8.861, 24.423], [6.366, 10.337, 23.042], [1.119, 6.198, 23.314], [3.312, 1.494, 18.95], [10.178, 3.737, 19.342], [4.614, 10.008, 24.857], [4.669, 6.306, 21.224], [9.872, 7.611, 22.832], [2.868, 3.616, 24.432], [6.366, 3.619, 24.427], [8.115, 2.323, 24.803], [3.056, 2.517, 20.73], [9.865, 3.617, 24.43], [9.868, 10.337, 23.036], [9.921, 6.609, 18.974], [6.371, 2.095, 20.718], [4.636, 10.225, 18.856], [4.618, 2.321, 24.808], [4.934, 3.604, 20.643], [0.38, 4.951, 15.578], [1.117, 0.951, 23.33], [9.568, 7.444, 20.686], [9.197, 5.242, 16.63], [1.117, 7.562, 24.79], [9.877, 2.192, 20.538], [1.117, 4.76, 24.848], [1.317, 1.728, 14.853], [6.307, 6.335, 15.947], [7.992, 6.316, 21.15], [6.367, 5.084, 23.026], [8.12, 7.568, 24.785], [6.362, 2.363, 22.847], [2.869, 5.081, 23.034], [3.105, 7.374, 20.681], [8.118, 6.201, 23.312], [4.082, 9.011, 11.98], [4.618, 4.765, 24.848], [10.303, 2.978, 15.42], [2.867, 8.859, 24.422], [4.579, 0.874, 16.866], [7.974, 10.276, 18.479], [1.113, 2.318, 24.804], [3.098, 7.7, 15.411], [2.1, 1.729, 16.666], [4.073, 9.019, 20.343], [6.369, 7.614, 22.833], [7.51, 3.62, 20.037], [2.752, 6.548, 18.964], [1.166, 1.456, 21.084], [8.619, 8.988, 19.938], [6.071, 5.958, 18.719], [4.62, 7.567, 24.785], [0.209, 6.466, 14.335], [6.268, 5.178, 20.442], [2.867, 10.335, 23.038], [1.062, 6.711, 21.067], [8.156, 1.204, 21.247], [4.617, 6.2, 23.313], [1.021, 5.303, 19.104], [2.286, 6.492, 12.223], [1.688, 8.117, 13.707], [4.136, 0.86, 12.537], [2.644, 10.363, 14.532], [8.576, 3.114, 17.288], [6.275, 9.092, 18.334], [6.36, 8.683, 20.949], [9.494, 1.12, 18.882], [4.038, 5.823, 17.057], [1.51, 5.17, 17.174], [3.677, 4.257, 12.404], [8.323, 6.894, 13.74], [0.29, 10.326, 12.226], [6.036, 1.757, 15.333], [6.416, 1.033, 19.024], [0.436, 5.178, 12.221], [9.94, 8.939, 10.638], [3.286, 9.057, 9.759], [1.03, 0.023, 17.859], [5.647, 9.256, 15.011], [8.015, 0.807, 16.488], [2.051, 4.019, 14.557], [7.829, 6.962, 17.477], [2.154, 4.132, 20.266]]}, "structure_after_r2SCAN": {"cell_angstrom": [10.5, 10.5, 30.0], "elements": "O O Si O Si O Si O O O O Si O Si O O Si O O O O O O Si O O O O Si O O O Si Si Si O O Si O O Si O Si O O Si Si O O Si O Si Si O Si Si O O O O O O O O O O O Si O O Si Si Hf O O Hf O Hf Hf O O O O O O Hf O Hf O O O O O Hf Hf O Hf Hf O O Hf Hf O O Hf Hf Hf O O Hf O Hf O O O O O O Hf Hf O O O Hf O Hf O O O O O O O O O O O O Hf O O O Hf Hf O La La O La O Na O La O O Na O Na O Na La Na Na O O O La O", "tags": "111000110001001010101111110011110111101001001100010100001011100110110101222222112212222211212222122111211211212111222212121211211121111121121121111111111111111111111111", "positions_angstrom": [[7.815, 2.964, 10.266], [9.493, 9.381, 16.827], [3.847, 5.85, 11.607], [10.055, 2.446, 8.939], [4.059, 4.326, 5.989], [10.076, 6.903, 7.781], [3.989, 4.099, 13.944], [8.646, 9.709, 14.287], [9.13, 8.247, 5.902], [6.52, 6.773, 7.744], [8.006, 0.011, 5.834], [7.069, 9.819, 13.756], [5.602, 4.932, 5.923], [1.937, 6.441, 5.681], [1.198, 7.725, 9.7], [5.473, 0.71, 6.572], [6.825, 5.101, 14.878], [7.048, 4.171, 7.976], [7.182, 3.944, 15.976], [9.766, 10.467, 7.687], [8.974, 0.351, 10.104], [5.768, 8.292, 10.036], [5.2, 6.68, 11.959], [2.881, 1.586, 9.426], [5.21, 3.604, 9.565], [9.255, 6.866, 11.666], [3.003, 5.303, 5.143], [2.064, 6.485, 7.306], [4.025, 2.35, 17.253], [7.636, 5.062, 13.546], [2.69, 3.2, 9.574], [5.099, 5.043, 14.667], [3.913, 1.186, 6.416], [8.519, 6.104, 10.485], [6.772, 3.993, 9.562], [6.91, 8.667, 12.543], [4.264, 2.547, 14.238], [9.46, 9.825, 6.197], [7.06, 5.401, 10.34], [7.665, 1.368, 8.029], [1.809, 9.397, 5.939], [8.202, 7.485, 9.514], [6.841, 5.403, 6.921], [6.835, 9.361, 7.948], [10.905, 0.46, 15.155], [9.445, 3.203, 10.261], [6.793, 7.977, 8.803], [0.389, 10.054, 5.413], [3.007, 0.001, 5.706], [5.557, 8.226, 11.701], [3.948, 2.685, 5.697], [3.786, 4.282, 9.084], [1.074, 7.456, 8.142], [0.328, 6.162, 5.376], [9.141, 1.09, 8.703], [9.542, 6.713, 6.254], [6.664, 0.745, 13.182], [3.537, 4.511, 7.47], [4.072, 0.885, 10.205], [3.783, 9.684, 17.703], [9.594, 4.844, 10.168], [3.166, 1.264, 7.861], [1.465, 8.93, 7.502], [10.273, 2.544, 11.5], [3.679, 5.633, 9.971], [2.218, 7.992, 5.177], [1.985, 1.939, 12.67], [9.429, 10.451, 15.557], [8.254, 5.712, 6.141], [1.514, 0.982, 10.12], [6.946, 0.243, 7.078], [0.9, 1.313, 11.636], [10.453, 9.225, 24.291], [3.449, 2.728, 22.722], [8.698, 5.132, 24.718], [8.702, 1.318, 23.203], [10.448, 2.73, 22.719], [5.2, 1.318, 23.206], [4.319, 9.807, 15.792], [5.228, 1.385, 21.047], [3.45, 7.975, 22.706], [1.701, 10.37, 24.723], [4.429, 3.874, 17.246], [8.704, 10.374, 24.724], [10.452, 5.448, 22.903], [6.952, 9.226, 24.295], [6.95, 10.702, 22.914], [1.703, 6.563, 23.186], [3.843, 1.84, 18.847], [10.756, 4.032, 19.192], [5.198, 10.373, 24.728], [5.261, 6.658, 21.093], [10.456, 7.976, 22.703], [3.452, 3.981, 24.304], [6.951, 3.984, 24.299], [8.699, 2.688, 24.675], [3.635, 2.884, 20.609], [10.45, 3.982, 24.301], [10.453, 10.702, 22.907], [10.46, 6.905, 18.85], [6.962, 2.432, 20.579], [5.175, 10.589, 18.812], [5.202, 2.686, 24.679], [5.503, 3.942, 20.542], [0.836, 5.213, 15.482], [1.701, 1.317, 23.201], [10.135, 7.77, 20.547], [9.651, 5.486, 16.534], [1.701, 7.927, 24.662], [10.46, 2.499, 20.39], [1.702, 5.126, 24.719], [1.779, 1.995, 14.77], [6.87, 6.548, 15.7], [8.55, 6.655, 21.02], [6.951, 5.449, 22.898], [8.704, 7.933, 24.657], [6.946, 2.728, 22.719], [3.453, 5.446, 22.905], [3.665, 7.68, 20.551], [8.702, 6.566, 23.184], [4.304, 9.158, 12.093], [5.203, 5.13, 24.72], [10.766, 3.233, 15.378], [3.451, 9.224, 24.294], [5.093, 1.191, 16.76], [8.507, 10.565, 18.319], [1.697, 2.683, 24.676], [3.595, 7.991, 15.387], [2.58, 1.996, 16.588], [4.604, 9.338, 20.251], [6.953, 7.979, 22.705], [8.077, 3.959, 19.874], [3.314, 6.852, 18.832], [1.745, 1.78, 20.961], [9.212, 9.301, 19.771], [6.622, 6.276, 18.585], [5.205, 7.932, 24.657], [0.586, 6.741, 14.261], [6.836, 5.507, 20.312], [3.451, 10.7, 22.91], [1.629, 7.056, 20.936], [8.733, 1.558, 21.128], [5.202, 6.565, 23.184], [1.568, 5.621, 18.967], [2.574, 6.64, 12.147], [2.148, 8.375, 13.654], [4.485, 1.078, 12.429], [3.091, 10.606, 14.475], [9.016, 3.362, 17.189], [6.802, 9.419, 18.307], [6.92, 8.9, 20.738], [10.039, 1.408, 18.754], [4.55, 6.128, 16.918], [2.006, 5.505, 17.033], [4.028, 4.385, 12.321], [8.645, 7.003, 13.763], [0.559, 10.325, 12.194], [6.521, 1.994, 15.159], [7.007, 1.393, 18.873], [0.615, 5.499, 12.066], [9.936, 8.966, 10.719], [3.284, 9.058, 9.877], [1.598, 0.385, 17.903], [6.134, 9.481, 15.032], [8.496, 1.066, 16.321], [2.456, 4.279, 14.46], [8.356, 7.229, 17.305], [2.704, 4.481, 20.176]]}, "run_times": ["melt and quench of 2 cells with the learned potential PET-MAD, 64 runs (168 atoms): 3,001 to 10,819 s each on 4 vCPUs (AMD EPYC, Intel Xeon).", "r²SCAN relaxation, 126 runs (168 atoms): 140 to 1,086 s each on 16 vCPUs (AMD EPYC, Intel Xeon).", "HSE06 single point, 4 runs (168 atoms): 629 to 934 s each on 16 vCPUs (AMD EPYC, Intel Xeon)."]}